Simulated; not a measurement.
{"material": "Hf0.5Zr0.5O2 with Ti on 3.12% of the cation sites, stress-free", "series": ["Hf0.5Zr0.5O2 with 1 X on cation sites, in a cell of 32 formula units, stress-free: the element X changes", "Fluorite oxides with 1 Ti on cation sites, in a cell of 32 formula units, stress-free: the host changes", "Hf0.5Zr0.5O2 with n Ti on cation sites, in a cell of 32 formula units, stress-free: the number n changes"], "method": "Plane-wave PAW DFT in our DFT code, with static nuclei, in a neutral periodic cell of 32 formula units, Zr16Hf15TiO64. Structures were searched with the learned potential PET-MAD, which also proposed the steps, and relaxed on r²SCAN+rVV10's forces at the k-point (¼, ¼, ¼). Values in r²SCAN, PBEsol and LDA are each relaxed again in that functional, on its own lattice, and HSE06's are single points on the r²SCAN+rVV10 structures. Energies, gaps and charges are taken on four k-points that include Γ, after a search for lower electronic states, which also tries spin in the main method, and in the others if the gap is narrow. A gap is between the last filled and the first empty level there, a defect's included. The smooth cutoff is centred at 570 eV, or 510 eV in HSE06. The cell's edges are free and its angles held, but for the monoclinic phase's own. The polar phase's long axis is a, its polar and spacer layers alternate along b, and its polar axis is c. Space groups are those of the pure oxides. Each phase was tested for a plateau by relaxing its atoms further, towards 0.001 eV/Å, and then its cell if they moved, and any fall of over 0.5 meV per formula unit was kept. The cations are in one fixed quasi-random arrangement. Coordinations are Hoppe's effective ones, with their weighted bond lengths. The search for the tetragonal phase leans against forms in which Hf and Zr lose their eighth bond, and of two searches for a sevenfold phase, one that keeps it whole is preferred to one that half collapses. Two cells' levels are lined up by the mean electrostatic potential at their O atoms. There is no vibrational, surface or interface energy.", "known_errors": ["The checks against measurements give mean differences, for r²SCAN+rVV10 unless another method is named. Our marks were set beforehand. A value's is in brackets, and changes between compositions or stresses have to be within 50% of their size, with 80% going the right way.", "The polar phase's lattice constants, against measured ones of HfO2 with Ce, Y or Zr and of ZrO2: 0.6% off on 16 values (mark 1%). This met our marks.", "The HSE06 gap, against a film of Hf0.5Zr0.5O2: 6% too high on 1 value (mark 10%). This met our marks.", "The tetragonal phase's energy over the monoclinic's at 0 K, against the heats of that change in hot HfO2 and ZrO2: 28% too high on 2 values (mark 30%); the change is 98% off. This missed our marks.", "Whether the dopants with which one lab found a high remanent polarisation (Y, La, Sr, Ba, Nd, Sm and Er) favour polar over monoclinic HfO2, at 6.25%, more than those with a low one (Al, Ga, In, Mg, Co and Ni): 42 of 42 pairs go the right way. This met our marks. The order within either group wasn't tested.", "Which way HfO2's phases move with more Y, Sr, Ba, Mg or Ce, against experiment: 5 of 6 go the right way. This met our marks. The wrong one is Mg's.", "Other dopants weren't checked, nor the effects of vacancies or strain.", "VASP's r²SCAN+rVV10 differs by 6% on 23 energies (of 36 meV per formula unit on average).", "In undoped crystals, on 33 energies (of 47 meV per formula unit on average), the differences from the RPA are 6% for r²SCAN+rVV10, 33% for r²SCAN, 13% for PBEsol, 35% for LDA and 50% for HSE06.", "A doped cell's stress-free phases are searched twice, the second time harder. So a lower form may remain.", "Another quasi-random arrangement of the dopants changed 84 energies between phases by 24% on average, and 28 meV per formula unit at most."], "doubts": ["Some of these results are doubtful; see the notes after them."], "energy_over_the_polar_phase_meV_per_formula_unit": {"monoclinic (P2₁/c)": {"r²SCAN+rVV10": -40.2, "r²SCAN": -56.7, "PBEsol": -58.0, "LDA": -45.9, "HSE06": -67.0, "methods_agree_on_the_sign": "yes"}, "antipolar orthorhombic (Pbca)": {"r²SCAN+rVV10": -15.6, "r²SCAN": -11.3, "PBEsol": -13.0, "LDA": -15.3, "HSE06": -8.6, "methods_agree_on_the_sign": "yes"}, "tetragonal (P4₂/nmc)": {"r²SCAN+rVV10": 46.3, "r²SCAN": 47.8, "PBEsol": 43.9, "LDA": 34.2, "HSE06": 45.1, "methods_agree_on_the_sign": "yes"}, "non-polar orthorhombic (Pbcn)": {"r²SCAN+rVV10": 78.3, "r²SCAN": 37.7, "PBEsol": 76.6, "HSE06": 10.0, "methods_agree_on_the_sign": "yes among these, but there is no value in LDA"}}, "lowest_of_these": {"r²SCAN+rVV10": "monoclinic", "r²SCAN": "monoclinic", "PBEsol": "monoclinic", "LDA": "monoclinic", "HSE06": "monoclinic"}, "changes": {"from": "Hf0.5Zr0.5O2, stress-free", "the monoclinic (P2₁/c) phase's energy over the polar phase's, in meV per formula unit": {"r²SCAN+rVV10": -1.3, "r²SCAN": -1.0, "PBEsol": -1.6, "LDA": -1.7, "HSE06": -1.4, "methods_agree_on_the_sign": "too close to tell"}, "the antipolar orthorhombic (Pbca) phase's energy over the polar phase's, in meV per formula unit": {"r²SCAN+rVV10": 1.2, "r²SCAN": 1.7, "PBEsol": 1.0, "LDA": 0.6, "HSE06": 1.9, "methods_agree_on_the_sign": "too close to tell"}, "the tetragonal (P4₂/nmc) phase's energy over the polar phase's, in meV per formula unit": {"r²SCAN+rVV10": -7.6, "r²SCAN": -8.6, "PBEsol": -6.6, "LDA": -5.0, "HSE06": -9.1, "methods_agree_on_the_sign": "yes"}, "the non-polar orthorhombic (Pbcn) phase's energy over the polar phase's, in meV per formula unit": {"r²SCAN+rVV10": -10.0, "r²SCAN": -8.8, "PBEsol": -8.9, "HSE06": -9.5, "methods_agree_on_the_sign": "yes among these, but there is no value in LDA"}, "the polar phase's gap, in eV": {"r²SCAN+rVV10": -1.17, "r²SCAN": -1.17, "PBEsol": -1.0, "LDA": -1.0, "HSE06": -1.03, "methods_agree_on_the_sign": "yes"}, "the polar phase's last filled and first empty levels, in eV": {"HSE06": [0.01, -1.01]}}, "phases": {"polar orthorhombic (Pca2₁)": {"search": "PET-MAD relaxed 51 starts, of which 51 kept this phase, and r²SCAN+rVV10 refined 2.", "r²SCAN+rVV10": {"a_b_c_A": [5.247, 5.029, 5.057], "volume_per_cation_site_A3": 33.36, "by_element": {"Ti": {"coordination": 5.9, "bond_A": 2.019, "bader_charge_e": 2.36}, "Hf": {"coordination": 6.8, "bond_A": 2.132, "bader_charge_e": 2.73}, "Zr": {"coordination": 6.8, "bond_A": 2.144, "bader_charge_e": 2.69}, "O": {"coordination": 3.4, "bond_A": 2.132, "bader_charge_e": -1.35}}, "mean_anion_shifts_from_fluorite_A": {"tetragonal_along_a": 0.357, "polar_along_c": 0.286, "antipolar_along_c": 0.284}, "rms_shift_from_the_pure_phase_A": 0.04}, "r²SCAN": {"a_b_c_A": [5.266, 5.041, 5.072]}, "PBEsol": {"a_b_c_A": [5.238, 5.025, 5.049]}, "LDA": {"a_b_c_A": [5.192, 4.987, 5.007]}, "gap_eV": {"r²SCAN+rVV10": 3.41, "r²SCAN": 3.41, "PBEsol": 3.03, "LDA": 3.05, "HSE06": 4.69}}, "monoclinic (P2₁/c)": {"search": "PET-MAD relaxed 51 starts, of which 51 kept this phase, and r²SCAN+rVV10 refined 2.", "r²SCAN+rVV10": {"a_b_c_A": [5.27, 5.1, 5.199], "angles_deg": [90.0, 90.0, 99.2], "volume_per_cation_site_A3": 34.49, "by_element": {"Ti": {"coordination": 5.8, "bond_A": 2.016, "bader_charge_e": 2.35}, "Hf": {"coordination": 6.8, "bond_A": 2.128, "bader_charge_e": 2.72}, "Zr": {"coordination": 6.7, "bond_A": 2.139, "bader_charge_e": 2.68}, "O": {"coordination": 3.4, "bond_A": 2.13, "bader_charge_e": -1.35}}}, "r²SCAN": {"a_b_c_A": [5.308, 5.124, 5.195], "angles_deg": [90.0, 90.0, 99.4]}, "PBEsol": {"a_b_c_A": [5.277, 5.103, 5.186], "angles_deg": [90.0, 90.0, 99.6]}, "LDA": {"a_b_c_A": [5.221, 5.057, 5.154], "angles_deg": [90.0, 90.0, 99.5]}, "gap_eV": {"r²SCAN+rVV10": 3.41, "r²SCAN": 3.37, "PBEsol": 3.01, "LDA": 3.05, "HSE06": 4.67}, "last_filled_and_first_empty_levels'_shifts_from_the_polar_phase_eV": {"HSE06": [0.03, 0.01]}}, "antipolar orthorhombic (Pbca)": {"search": "PET-MAD relaxed 51 starts, of which 51 kept this phase, and r²SCAN+rVV10 refined 2.", "r²SCAN+rVV10": {"a_b_c_A": [5.232, 5.002, 5.058], "volume_per_cation_site_A3": 33.1, "by_element": {"Ti": {"coordination": 6.4, "bond_A": 2.043, "bader_charge_e": 2.36}, "Hf": {"coordination": 6.9, "bond_A": 2.135, "bader_charge_e": 2.73}, "Zr": {"coordination": 6.8, "bond_A": 2.147, "bader_charge_e": 2.69}, "O": {"coordination": 3.4, "bond_A": 2.135, "bader_charge_e": -1.35}}}, "r²SCAN": {"a_b_c_A": [5.242, 5.016, 5.073]}, "PBEsol": {"a_b_c_A": [5.225, 4.997, 5.051]}, "LDA": {"a_b_c_A": [5.186, 4.958, 5.008]}, "gap_eV": {"r²SCAN+rVV10": 3.48, "r²SCAN": 3.45, "PBEsol": 3.1, "LDA": 3.14, "HSE06": 4.76}, "last_filled_and_first_empty_levels'_shifts_from_the_polar_phase_eV": {"HSE06": [-0.12, -0.05]}}, "tetragonal (P4₂/nmc)": {"search": "PET-MAD relaxed 51 starts, of which 51 kept this phase, and r²SCAN+rVV10 refined 2.", "r²SCAN+rVV10": {"a_b_c_A": [5.188, 5.061, 5.059], "volume_per_cation_site_A3": 33.21, "by_element": {"Ti": {"coordination": 4.1, "bond_A": 1.88, "bader_charge_e": 2.32}, "Hf": {"coordination": 6.6, "bond_A": 2.137, "bader_charge_e": 2.74}, "Zr": {"coordination": 6.7, "bond_A": 2.152, "bader_charge_e": 2.7}, "O": {"coordination": 3.2, "bond_A": 2.134, "bader_charge_e": -1.35}}, "rms_shift_from_the_pure_phase_A": 0.08, "share_of_Hf_and_Zr_with_eight_bonds_of_those_that_vacancies_allow": 1}, "r²SCAN": {"a_b_c_A": [5.215, 5.071, 5.071]}, "PBEsol": {"a_b_c_A": [5.172, 5.054, 5.052]}, "LDA": {"a_b_c_A": [5.101, 5.016, 5.013]}, "gap_eV": {"r²SCAN+rVV10": 3.94, "r²SCAN": 3.93, "PBEsol": 3.52, "LDA": 3.52, "HSE06": 5.23}, "last_filled_and_first_empty_levels'_shifts_from_the_polar_phase_eV": {"HSE06": [-0.16, 0.37]}}, "non-polar orthorhombic (Pbcn)": {"search": "PET-MAD relaxed 51 starts, of which 51 kept this phase, and r²SCAN+rVV10 refined 2.", "r²SCAN+rVV10": {"a_b_c_A": [5.683, 4.942, 5.194], "volume_per_cation_site_A3": 36.46, "by_element": {"Ti": {"coordination": 5.6, "bond_A": 1.973, "bader_charge_e": 2.38}, "Hf": {"coordination": 5.8, "bond_A": 2.08, "bader_charge_e": 2.74}, "Zr": {"coordination": 5.8, "bond_A": 2.095, "bader_charge_e": 2.71}, "O": {"coordination": 2.9, "bond_A": 2.083, "bader_charge_e": -1.35}}}, "r²SCAN": {"a_b_c_A": [5.725, 4.936, 5.217]}, "PBEsol": {"a_b_c_A": [5.688, 4.934, 5.189]}, "gap_eV": {"r²SCAN+rVV10": 4.0, "r²SCAN": 3.99, "PBEsol": 3.61, "HSE06": 5.31}, "last_filled_and_first_empty_levels'_shifts_from_the_polar_phase_eV": {"HSE06": [-0.42, 0.2]}}}, "r²SCAN+rVV10_structure_of_the_polar_phase": {"cell_A": [[10.495, 0.0, 0.0], [0.0, 10.059, 0.0], [0.0, 0.0, 10.113]], "fractional_positions": {"Ti": "0.0193 0.0036 0.0027", "Hf": "0.0163 0.0101 0.4991; 0.9823 0.2390 0.7509; 0.0155 0.5077 0.5009; 0.9847 0.7419 0.2506; 0.2664 0.2415 0.5002; 0.2655 0.7415 0.4998; 0.4844 0.2418 0.2504; 0.4834 0.2424 0.7501; 0.5162 0.5087 0.9999; 0.5164 0.5089 0.5005; 0.4842 0.7405 0.2506; 0.7338 0.0110 0.7497; 0.7670 0.2391 0.9980; 0.7668 0.2414 0.4988; 0.7649 0.7443 0.0030", "Zr": "0.9852 0.2385 0.2463; 0.0145 0.5094 0.9997; 0.9847 0.7440 0.7493; 0.2340 0.0085 0.2485; 0.2317 0.0092 0.7518; 0.2636 0.2413 0.0005; 0.2345 0.5084 0.2510; 0.2337 0.5083 0.7489; 0.2649 0.7417 0.0006; 0.5153 0.0094 0.9996; 0.5154 0.0100 0.4995; 0.4843 0.7417 0.7497; 0.7354 0.0085 0.2482; 0.7349 0.5070 0.2499; 0.7349 0.5083 0.7513; 0.7660 0.7424 0.4998", "O": "0.1332 0.1424 0.1249; 0.1174 0.1455 0.3764; 0.1324 0.1471 0.6268; 0.1082 0.1388 0.8798; 0.0662 0.4098 0.1800; 0.1832 0.4110 0.4337; 0.0640 0.4106 0.6821; 0.1827 0.4102 0.9305; 0.1329 0.6454 0.1272; 0.1160 0.6453 0.3765; 0.1329 0.6458 0.6250; 0.1155 0.6470 0.8764; 0.0634 0.9115 0.1745; 0.1825 0.9100 0.4298; 0.0649 0.9120 0.6783; 0.1799 0.9139 0.9363; 0.3846 0.1062 0.1257; 0.3666 0.1070 0.3748; 0.3826 0.1069 0.6254; 0.3645 0.1078 0.8749; 0.3158 0.3385 0.1824; 0.4332 0.3406 0.4309; 0.3158 0.3394 0.6804; 0.4336 0.3408 0.9303; 0.3845 0.6054 0.1253; 0.3669 0.6063 0.3759; 0.3831 0.6061 0.6240; 0.3663 0.6051 0.8758; 0.3162 0.8384 0.1829; 0.4335 0.8394 0.4315; 0.3133 0.8396 0.6812; 0.4313 0.8416 0.9304; 0.6346 0.1458 0.1247; 0.6175 0.1469 0.3747; 0.6333 0.1470 0.6252; 0.6154 0.1458 0.8746; 0.5651 0.4110 0.1813; 0.6831 0.4108 0.4323; 0.5647 0.4117 0.6817; 0.6838 0.4106 0.9327; 0.6337 0.6455 0.1253; 0.6159 0.6448 0.3754; 0.6337 0.6443 0.6255; 0.6157 0.6458 0.8772; 0.5657 0.9099 0.1816; 0.6843 0.9123 0.4321; 0.5652 0.9124 0.6824; 0.6843 0.9111 0.9310; 0.8883 0.1004 0.1172; 0.8677 0.1056 0.3729; 0.8827 0.1050 0.6226; 0.8633 0.1084 0.8716; 0.8162 0.3366 0.1790; 0.9326 0.3404 0.4300; 0.8154 0.3390 0.6796; 0.9313 0.3427 0.9277; 0.8840 0.6067 0.1262; 0.8678 0.6058 0.3759; 0.8844 0.6060 0.6262; 0.8653 0.6145 0.8773; 0.8144 0.8363 0.1848; 0.9345 0.8416 0.4299; 0.8157 0.8409 0.6833; 0.9365 0.8540 0.9382"}}, "notes_on_the_results": {"doubts": ["In LDA, the Pbcn phase relaxed to a structure nearer to the tetragonal phase. It ended 0.08 Å rms from the pure tetragonal phase, with 0 atoms over 0.7 Å from its sites, and 5% of the way to the polar phase."]}, "run_times": ["one phase's search with PET-MAD, and its r²SCAN+rVV10 relaxations in our DFT code, 5 runs (96 atoms): 185 to 255 s each on 4 vCPUs (AMD EPYC).", "one phase's search with PET-MAD, and its r²SCAN+rVV10 relaxations in our DFT code, 5 runs (96 atoms): 159 to 322 s each on 8 vCPUs (AMD EPYC).", "tighter r²SCAN+rVV10 relaxations of the phases in our DFT code, 5 runs (96 atoms): 66 to 75 s each on 8 vCPUs (AMD EPYC, Intel Xeon).", "r²SCAN+rVV10 single points in our DFT code, with a search for lower electronic states and Bader charges (96 atoms): 1,143 s on 8 vCPUs (AMD EPYC).", "the phases, bands and saddle relaxed again in r²SCAN, in our DFT code, with steps from PET-MAD (96 atoms): 1,955 s on 4 vCPUs (AMD EPYC).", "tighter r²SCAN relaxations of the phases in our DFT code (96 atoms): 365 s on 8 vCPUs (Intel Xeon).", "r²SCAN single points in our DFT code, with a search for lower electronic states (96 atoms): 671 s on 8 vCPUs (AMD EPYC).", "the phases, bands and saddle relaxed again in PBEsol, in our DFT code, with steps from PET-MAD (96 atoms): 1,200 s on 4 vCPUs (AMD EPYC).", "tighter PBEsol relaxations of the phases in our DFT code (96 atoms): 243 s on 8 vCPUs (Intel Xeon).", "PBEsol single points in our DFT code, with a search for lower electronic states (96 atoms): 124 s on 8 vCPUs (AMD EPYC).", "the phases, bands and saddle relaxed again in LDA, in our DFT code, with steps from PET-MAD (96 atoms): 1,794 s on 4 vCPUs (AMD EPYC).", "tighter LDA relaxations of the phases in our DFT code (96 atoms): 182 s on 8 vCPUs (AMD EPYC).", "LDA single points in our DFT code, with a search for lower electronic states (96 atoms): 126 s on 8 vCPUs (AMD EPYC).", "HSE06 single points in our DFT code, with a search for lower electronic states (96 atoms): 78 s on one H200.", "r²SCAN+rVV10 single points in our DFT code, with a search for lower electronic states (96 atoms): 142 s on 16 vCPUs (Intel Xeon).", "HSE06 single points in our DFT code, with a search for lower electronic states (96 atoms): 78 s on one H100."]}